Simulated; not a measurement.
{"formula": "CuCr4GeS8", "space_group": "F-43m", "property": "magnetic moments under pressure", "method": {"name": "r²SCAN, from cells of slightly less and more volume with the shape and atoms relaxed, at 0 K", "program": "dft", "known_error": "In our tests of r²SCAN on three strongly magnetic metals, the net moment's fall with pressure was within 12% of the measured one in two of them, but three times too small in YFe₂, and in 29 crystals whose d ln m/d ln V was 1 or more, another meta-GGA found no magnetic order in half, and typically differed by a factor of two in the rest."}, "notes": ["The remaining notes are on the crystal's structure and ground state.", "Without a U, r²SCAN can turn an insulating sulfide or selenide with moments into a metal, as r²SCAN did GaV₄S₈ in our tests, though most such metals had no gap in HSE06 either.", "r²SCAN can give a metal moments that are too large, or that the real one lacks, and can choose the wrong order."], "structure": {"cell": {"a": 9.994}, "sites": [["Cu", "4a", 0, 0, 0], ["Cr", "16e", 0.6287, 0.6287, 0.6287], ["Ge", "4c", 0.25, 0.25, 0.25], ["S", "16e", 0.387, 0.387, 0.387], ["S", "16e", 0.8669, 0.8669, 0.8669]], "relaxed_in": "r²SCAN", "starting_structure": "a guess, made by putting other elements into another crystal's structure, and relaxing or resizing it with learned potentials"}, "values": {"log_moment_slope_with_log_volume": 0.6, "hydrostatic_bulk_modulus_GPa": 84.8}, "ground_state": {"method": "r²SCAN", "program": "dft", "energy_above_hull_meV_per_atom": 4, "magnetic_order": "ferromagnetic"}, "notes_on_the_results": {"notes": ["With 2% less and more volume (steps of 0.02 in ln V), and the shape and atoms relaxed, in the same magnetic order, the pressure changes by +1.77 and −1.62 GPa, which is a bulk modulus of 84.8 GPa.", "The integral of the spin density's size, which is 0.97 μB per atom, changes by −1.23% when squeezed and by +1.17% when stretched, so d ln m/d ln V is 0.60. The net moment changes by −0.021 and +0.037 μB per formula unit."]}, "run_times": {"this_property": ["r²SCAN relaxation in a fixed cell, 3 runs (14 atoms, 7×7×7 k-mesh, spin-polarised): from 24 s (4 steps) to 40 s (3 steps) on 16 vCPUs (AMD EPYC), summing to 98 s."]}}